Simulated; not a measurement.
{"series": "Ions by the loss of Cp from MCp(NMe2)2, in the gas", "what_changes": "the central atom, M", "about": "These values are gathered from the members' own records, and the series may have further members that aren't given here. A pair of members is compared in the methods that have both. The methods disagree on it if two put it in opposite orders, each by more than any stated margin, and it's otherwise too close to tell if one is within that margin. Signs are counted likewise. A percentage is null where the mean size is within the margin. Agreement between methods doesn't show that they're right.", "quantities": [{"quantity": "the threshold at 0 K of dissociative attachment, with the electron on what is lost, in eV", "methods_and_checks": ["A threshold is the least energy that an electron has to bring for the parts at rest, with no barrier or resonance calculated, and a negative one means that the step gives out energy. Single points in PySCF, in a triple-zeta basis with diffuse functions (quadruple zeta for CCSD(T)), on ωB97X-D3(BJ) structures, with a shared spin–orbit shift and, unless the value is vertical, zero-point energy. A member may never have been made. Each ion has the lowest form that any start reached. Other isomers weren't searched for, and may lie lower. Thresholds of attachment aren't checked against measurements."], "members": [{"member": "e⁻ + ZrCp(NMe2)2 → Zr(NMe2)2 + Cp⁻", "note": "The methods disagree on the spin of Zr(NMe2)2: the triplet is lower in r²SCAN-D4, by up to 0.03 eV. The relaxed Zr(NMe2)2 is taken as the singlet in every method. In ωB97M-V, Zr(NMe2)2 is a mixture of spins (⟨S²⟩ is 0.52, against 0.00 for a pure singlet), and no energy is corrected for that.", "ωB97M-V": 2.72, "PBE0-D3(BJ)": 2.66, "r²SCAN-D4": 2.57, "B2GP-PLYP-D3(BJ)": 2.81}, {"member": "e⁻ + HfCp(NMe2)2 → Hf(NMe2)2 + Cp⁻", "ωB97M-V": 2.38, "PBE0-D3(BJ)": 2.51, "r²SCAN-D4": 2.7, "B2GP-PLYP-D3(BJ)": 2.48}], "agreement": {"margin": 0.05, "all methods": {"on_each_member's_sign": {"agree": 2, "disagree": 0}, "on_each_pair's_order": {"agree": 0, "disagree": 1}}, "PBE0-D3(BJ) against ωB97M-V": {"on_each_member's_sign": {"agree": 2, "disagree": 0}, "on_each_pair's_order": {"agree": 1, "disagree": 0}, "mean_difference": 0.035, "mean_absolute_difference_as_percent_of_the_mean_size": 3.7, "mean_absolute_difference_in_changes_between_members_as_percent_of_their_mean_size": 55.9}, "r²SCAN-D4 against ωB97M-V": {"on_each_member's_sign": {"agree": 2, "disagree": 0}, "on_each_pair's_order": {"agree": 0, "disagree": 1}, "mean_difference": 0.085, "mean_absolute_difference_as_percent_of_the_mean_size": 9.2, "mean_absolute_difference_in_changes_between_members_as_percent_of_their_mean_size": 138.2}, "B2GP-PLYP-D3(BJ) against ωB97M-V": {"on_each_member's_sign": {"agree": 2, "disagree": 0}, "on_each_pair's_order": {"agree": 1, "disagree": 0}, "mean_difference": 0.095, "mean_absolute_difference_as_percent_of_the_mean_size": 3.7, "mean_absolute_difference_in_changes_between_members_as_percent_of_their_mean_size": 2.9}}}, {"quantity": "the threshold at 0 K of dissociative ionisation, in eV", "methods_and_checks": ["A threshold is the least energy that an electron has to bring for the parts at rest, with no barrier or resonance calculated, and a negative one means that the step gives out energy. Single points in PySCF, in a triple-zeta basis with diffuse functions (quadruple zeta for CCSD(T)), on ωB97X-D3(BJ) structures, with a shared spin–orbit shift and, unless the value is vertical, zero-point energy. A member may never have been made. Each ion has the lowest form that any start reached. Other isomers weren't searched for, and may lie lower. The check that follows covers only the members that are marked as within it. On 16 measured thresholds of dissociative ionisation (of halomethanes, three hydrides and three carbonyls), ωB97M-V is off by a mean of 0.25 eV (2.1%), which passes the limit of 3% that was set beforehand, as do its trends."], "members": [{"member": "e⁻ + ZrCp(NMe2)2 → Zr(NMe2)2⁺ + Cp + 2 e⁻", "ωB97M-V": 9.98, "PBE0-D3(BJ)": 9.8, "r²SCAN-D4": 9.68, "B2GP-PLYP-D3(BJ)": 9.98}, {"member": "e⁻ + HfCp(NMe2)2 → Hf(NMe2)2⁺ + Cp + 2 e⁻", "ωB97M-V": 10.04, "PBE0-D3(BJ)": 9.85, "r²SCAN-D4": 9.83, "B2GP-PLYP-D3(BJ)": 10.03}], "agreement": {"margin": 0.05, "all methods": {"on_each_member's_sign": {"agree": 2, "disagree": 0}, "on_each_pair's_order": {"agree": 0, "disagree": 0, "too_close_to_tell": 1}}, "PBE0-D3(BJ) against ωB97M-V": {"on_each_member's_sign": {"agree": 2, "disagree": 0}, "on_each_pair's_order": {"agree": 0, "disagree": 0, "too_close_to_tell": 1}, "mean_difference": -0.185, "mean_absolute_difference_as_percent_of_the_mean_size": 1.8, "mean_absolute_difference_in_changes_between_members_as_percent_of_their_mean_size": 16.7}, "r²SCAN-D4 against ωB97M-V": {"on_each_member's_sign": {"agree": 2, "disagree": 0}, "on_each_pair's_order": {"agree": 1, "disagree": 0}, "mean_difference": -0.255, "mean_absolute_difference_as_percent_of_the_mean_size": 2.5, "mean_absolute_difference_in_changes_between_members_as_percent_of_their_mean_size": 150.0}, "B2GP-PLYP-D3(BJ) against ωB97M-V": {"on_each_member's_sign": {"agree": 2, "disagree": 0}, "on_each_pair's_order": {"agree": 0, "disagree": 0, "too_close_to_tell": 1}, "mean_difference": -0.005, "mean_absolute_difference_as_percent_of_the_mean_size": 0.0, "mean_absolute_difference_in_changes_between_members_as_percent_of_their_mean_size": 16.7}}}, {"quantity": "the threshold at 0 K of dissociative attachment, with the electron on what remains, in eV", "methods_and_checks": ["A threshold is the least energy that an electron has to bring for the parts at rest, with no barrier or resonance calculated, and a negative one means that the step gives out energy. Single points in PySCF, in a triple-zeta basis with diffuse functions (quadruple zeta for CCSD(T)), on ωB97X-D3(BJ) structures, with a shared spin–orbit shift and, unless the value is vertical, zero-point energy. A member may never have been made. Each ion has the lowest form that any start reached. Other isomers weren't searched for, and may lie lower. Thresholds of attachment aren't checked against measurements."], "members": [{"member": "e⁻ + ZrCp(NMe2)2 → Zr(NMe2)2⁻ + Cp", "note": "In the reference determinant of B2GP-PLYP-D3(BJ), Zr(NMe2)2⁻ is a mixture of spins (⟨S²⟩ is 0.98, against 0.75 for a pure doublet), which makes B2GP-PLYP-D3(BJ) less sure.", "ωB97M-V": 4.14, "PBE0-D3(BJ)": 4.08, "r²SCAN-D4": 3.95, "B2GP-PLYP-D3(BJ)": 4.33}, {"member": "e⁻ + HfCp(NMe2)2 → Hf(NMe2)2⁻ + Cp", "ωB97M-V": 4.26, "PBE0-D3(BJ)": 4.16, "r²SCAN-D4": 4.14, "B2GP-PLYP-D3(BJ)": 4.37}], "agreement": {"margin": 0.05, "all methods": {"on_each_member's_sign": {"agree": 2, "disagree": 0}, "on_each_pair's_order": {"agree": 0, "disagree": 0, "too_close_to_tell": 1}}, "PBE0-D3(BJ) against ωB97M-V": {"on_each_member's_sign": {"agree": 2, "disagree": 0}, "on_each_pair's_order": {"agree": 1, "disagree": 0}, "mean_difference": -0.08, "mean_absolute_difference_as_percent_of_the_mean_size": 1.9, "mean_absolute_difference_in_changes_between_members_as_percent_of_their_mean_size": 33.3}, "r²SCAN-D4 against ωB97M-V": {"on_each_member's_sign": {"agree": 2, "disagree": 0}, "on_each_pair's_order": {"agree": 1, "disagree": 0}, "mean_difference": -0.155, "mean_absolute_difference_as_percent_of_the_mean_size": 3.7, "mean_absolute_difference_in_changes_between_members_as_percent_of_their_mean_size": 58.3}, "B2GP-PLYP-D3(BJ) against ωB97M-V": {"on_each_member's_sign": {"agree": 2, "disagree": 0}, "on_each_pair's_order": {"agree": 0, "disagree": 0, "too_close_to_tell": 1}, "mean_difference": 0.15, "mean_absolute_difference_as_percent_of_the_mean_size": 3.6, "mean_absolute_difference_in_changes_between_members_as_percent_of_their_mean_size": 66.7}}}]}